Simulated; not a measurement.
{"formula": "Be(H2PO2)2", "space_group": "P4_12_12", "property": "doping limits", "method": {"name": "r²SCAN+rVV10 supercells of the charged native defects, at one k-point, corrected for their size, and set against HSE06's band edges", "program": "VASP 6.6.1, with our DFT code for the band edges and the permittivity, and pydefect 0.10.1 for the correction", "known_error": "Where two crystals' limits differed by 0.75 eV or more, the one with the lower value had reached the higher measured carrier density in 26 of 26 p-type pairs, mostly against three oxides, and 36 of 47 n-type ones, and in wide gaps the limits can be too hopeful by 0.7 eV or more."}, "notes": ["A limit is the Fermi level at which the first of these native defects costs nothing, and says nothing of whether a dopant dissolves or is shallow.", "The remaining notes are on the crystal's structure and ground state.", "The gap in r²SCAN+rVV10 is typically 20 to 30% too narrow, by our tests."], "caution": "Some of these results are doubtful; see the notes after them.", "values": {"host_band_gap_eV": 7.52, "p_type_limit_above_valence_band_eV": 2.21, "n_type_limit_below_conduction_band_eV": null, "growth_for_these_limits": "the one that needs the least gas", "are_only_lower_bounds": true}, "structure": {"cell": {"a": 4.998, "c": 19.024}, "sites": [["Be", "4a", 0.01, 0.01, 0], ["H", "8b", 0.0075, 0.1623, 0.1851], ["H", "8b", 0.018, 0.4378, 0.3543], ["P", "8b", 0.0036, 0.4411, 0.1752], ["O", "8b", 0.0565, 0.2197, 0.9362], ["O", "8b", 0.0617, 0.7113, 0.9715]], "relaxed_in": "r²SCAN+rVV10", "starting_structure": "a measured one from the Crystallography Open Database"}, "ground_state": {"method": "r²SCAN+rVV10", "program": "our DFT code", "energy_above_hull_meV_per_atom": 32, "magnetic_order": "none"}, "notes_on_the_results": {"notes": ["The limits are from vacancies of Be, H, P and O; the vacancy of a whole H₂PO₂ ion; interstitial Be, H, P and O; the antisites O on Be, O on P, H on O, Be on O, Be on H, P on O, P on H, P on Be, O on H, H on Be, H on P and Be on P. Net charges are in brackets, with any spin. With its electrons paired, each is taken at its usual charges, or, if it has none, at growing charges of both signs, up to one that is too great for it, and beyond 4 only as far as its ions' full charges lead. Unpaired electrons are tried where one of those states has a level for them. A listed state needn't be the defect's stable one anywhere in the gap, and at a high charge may include carriers that the host traps beside it. No molecular ion was calculated as an interstitial. The supercell has 176 atoms, and its images lie 10.0 Å apart. There, at one mean-value k-point, away from Γ, VASP relaxed 130 defect structures with PBEsol, and then, with r²SCAN+rVV10, each defect's best at each charge that it held. A relaxation stops, often at its first step in the second functional, once it is predicted to gain under 4 meV more in the first or 8 meV in the second, and that gain is counted. One that runs out of steps may have up to 50 meV left. The size correction (after Kumagai and Oba) uses a static permittivity of 3.9 to 4.2 by axis.", "Aligned by the mean electrostatic potential, HSE06's valence-band top lies 0.71 eV below r²SCAN+rVV10's, and its conduction-band bottom 0.39 eV above r²SCAN+rVV10's, whose gap is 6.42 eV with the supercell's settings. The chemical potentials are bounded by the crystal's competing phases, calculated in our DFT code with r²SCAN+rVV10 at 0 K, and by H₂ and O₂ at 1000 K and 1 bar, with free energies from CODATA and the NIST-JANAF tables. Any lower form of its own formula is ignored. These energies put the crystal 32 meV per atom above its competing phases of other formulas, so it is taken as level with them, which narrows the chemical potentials' range or fixes them.", "p-type limit: 2.21 eV, counted from the valence-band top into the gap. With the Fermi level there, H on O (+) costs nothing. This is with chemical potentials, counted from the elements at 0 K, of −3.28 eV for Be, −0.03 eV for H, 0.00 eV for P and −3.26 eV for O, in equilibrium with solid PH₃ from our own calculations, solid BeP₂O₆ from the Materials Project, solid Be₃(PO₄)₂·2H₂O from the Materials Project, solid P₁₅H (structure by analogy) and solid (H₃PO₄)₂·H₂O from the Materials Project. By these energies the crystal can't form from H₂ and O₂ at 1000 K and 1 bar (−0.71 eV for H and −1.10 eV for O), so the growth that needs the least of those gases is taken, whether or not it is the best. For p-type doping it is usually the worst. The limit depends on how stable solid PH₃ and solid P₁₅H really are, for which only a predicted structure was used.", "In that growth, with the Fermi level at the valence-band top, the formation energies, in the order in which the donors would pin it, are −2.21 eV for H on O (+), −2.17 eV for interstitial H (+), −2.11 eV for the H vacancy (+), −3.77 eV for the O vacancy (2+), −5.36 eV for P on Be (3+), −1.66 eV for the H₂PO₂ vacancy (+), −1.59 eV for P on O (+), −1.81 eV for interstitial Be (2+), −1.60 eV for P on H (2+), −1.51 eV for P on O (3+), −0.79 eV for Be on H (2+, spin 1/2), −0.71 eV for P on O (2+, spin 1/2), 0.00 eV for Be on H (+), 0.48 eV for P on H (+, spin 1/2), 1.79 eV for interstitial Be (+, spin 1/2) and 6.84 eV for O on P (+). Where a defect costs more at a greater charge, by these energies it never takes that charge with the Fermi level in the gap. For a lower form of interstitial Be (2+), interstitial P (5+), O on Be (2+), O on P (3+), O on P (2+), Be on O (2+), Be on H (3+), a lower form of P on O (3+), a lower form of P on H (2+) and P on H (3+) there is only a rough estimate from PBEsol, by which each would pin the Fermi level later. H on O (+) has 1 P at 1.40 Å, where O had 1 P at 1.51 Å and 1 Be at 1.62 Å (of which 1 Be is now 2.71 Å away), and lies 0.7 Å off the site, and one Be atom has moved 0.7 Å away from the defect's site.", "n-type limit: not settled, since a calculation gave no energy for the P vacancy (5−) and interstitial O (2−), which might pin first. The structures that did settle put it at 2.80 eV or more, counted from the conduction-band bottom into the gap. With the Fermi level at that value, O on H (−) costs nothing. This is in the same growth. The limit depends on how stable solid PH₃ and solid P₁₅H really are, for which only a predicted structure was used.", "In that growth, with the Fermi level at the conduction-band bottom, the formation energies, in the order in which the acceptors would pin it, are −2.80 eV for O on H (−), −2.05 eV for H on Be (−), −3.39 eV for the Be vacancy (2−), −1.63 eV for the H vacancy (−), −1.26 eV for interstitial H (−), −1.87 eV for P on H (2−), −0.53 eV for P on O (−), −0.48 eV for P on H (−, spin 1/2), 1.11 eV for O on Be (2−), 1.32 eV for the Be vacancy (−, spin 1/2), 2.95 eV for Be on O (2−), 1.84 eV for Be on H (−), 3.19 eV for O on P (−) and 3.48 eV for Be on O (−, spin 1/2). For O on P (3−), O on P (5−), O on P (7−), H on P (4−), Be on O (4−), Be on H (3−), Be on P (3−), P on O (3−), a lower form of P on H (2−) and P on H (4−) there is only a rough estimate from PBEsol, by which each would pin the Fermi level later. O on H (−) has 1 P at 1.49 Å, where H had 1 P at 1.40 Å, and lies 0.4 Å off the site.", "HSE06 often falls short in a gap this wide. DD-RSH-CAM, a hybrid whose exact exchange follows the crystal's screening in r²SCAN, puts the band edges 10.3 eV apart, by our DFT code and without spin–orbit coupling. In oxides that is often 0.5 eV or more too wide. With its edges in place of HSE06's, the same defects would give a p-type limit of 4.03 eV. That can't be trusted across so large a difference, but the limits from HSE06 are probably too hopeful.", "The O vacancy (+), Be on O (4+), Be on O (3+), P on O (5+), P on O (4+) and P on H (4+) are left out, since each doesn't hold that charge here, and takes electrons from the valence band or from distant atoms. O on Be (4+), P on Be (2+), O on Be (4−), O on Be (−) and O on Be (3−) are left out, since each gave no energy, so a limit may in truth lie deeper in the gap. Whether a defect holds a charge was tested only in PBEsol or r²SCAN, so a state that is left out might be held with the Fermi level between r²SCAN's band edge and HSE06's. One of the runs for each of O on P (+), O on P (3+), Be on O (2+), Be on O (4+), Be on H (3+), P on O (3+), P on O (5+), P on H (2+), P on H (4+), O on Be (2−), O on P (3−), O on P (5−), O on P (7−) and P on H (2−) gave no usable energy, so a cheaper form may have been missed.", "The remaining notes are on the crystal's structure and ground state.", "Its volume ends 6% smaller than in the measured structure from which it began. The calculation leaves out thermal and zero-point expansion."]}, "run_times": {"this_property": ["Our DFT code, r²SCAN single point (44 atoms, 32 k-points): 18 s on 4 vCPUs (AMD EPYC).", "Our DFT code, r²SCAN single point (44 atoms, 98 k-points): 16 s on 16 vCPUs (AMD EPYC).", "Our DFT code, r²SCAN single point with band energies (44 atoms, 32 k-points, bands at 26 k-points): 21 s on 16 vCPUs (AMD EPYC).", "Our DFT code, r²SCAN single point with band energies (44 atoms, 32 k-points, bands at 3 k-points): 21 s on 4 vCPUs (AMD EPYC).", "Our DFT code, HSE06 single point (44 atoms, 16 k-points): 65 s on 16 vCPUs (Intel Xeon).", "Our DFT code, r²SCAN single point with band energies (44 atoms, 36 k-points, bands at 4 k-points): 23 s on 4 vCPUs (Intel Xeon).", "Our DFT code, r²SCAN DFPT Γ-point phonons, permittivity and Born charges with their ground state (44 atoms, 32 k-points, further k-points of its own for the field's response): 2.6 min on 16 vCPUs (Intel Xeon).", "pydefect, finite-size charge corrections, 134 runs: 2 to 4 s each on 4 vCPUs, summing to 6.0 min.", "Our DFT code, r²SCAN DFPT permittivity and Born charges with their ground state (44 atoms, 32 k-points, further k-points of its own for the field's response): 13 s on 16 vCPUs (AMD EPYC).", "Our DFT code, RPA@r²SCAN dielectric matrix at one q-point with its ground state (44 atoms, 4 k-points, 1,983 empty bands, 150 eV screening cutoff): 3.0 min on 16 vCPUs (Intel Xeon).", "Our DFT code, DD-RSH-CAM single point (44 atoms, 16 k-points): 1.7 min on 16 vCPUs (Intel Xeon).", "Its runs, timed or not, include those on the perfect crystal, and any on an element, but not those behind its hull of competing phases."]}}